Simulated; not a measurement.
{"formula": "Y6Pt2C", "space_group": "P2_1/c", "property": "plasma frequency and Fermi velocity", "method": {"name": "r²SCAN", "program": "The DFT code and BoltzTraP2 26.3.1", "known_error": "In our tests on 28 metals, its plasma frequencies missed the measured ones by 13% in the median and were mostly too high, most of all in the magnets Fe and FeSn, at 1.7 and 2.6 times the measured."}, "notes": ["BoltzTraP2 interpolated the bands from 7196 irreducible k-points. The sums over the Fermi surface are at 300 K, without spin–orbit coupling. The plasma frequency is Drude's, unscreened. All electrons are taken to have one mean free path λ, which isn't calculated. Correlations that make electrons heavier are left out."], "values": {"plasma_frequency_eV": 1.66, "rms_fermi_velocity_1e5_m_per_s": 1.69, "resistivity_times_mean_free_path_1e-16_ohm_m2": 32.5, "lowest_plasma_frequency_eV": 1.53, "highest_plasma_frequency_eV": 1.83, "resistivity_times_mean_free_path_along_best_axis_1e-16_ohm_m2": 26.1, "resistivity_times_mean_free_path_along_worst_axis_1e-16_ohm_m2": 38.3}, "structure": {"cell": {"a": 6.586, "b": 7.053, "c": 11.5, "beta": 123.4}, "sites": [["Y", "4e", 0.125, 0.0378, 0.2413], ["Y", "4e", 0.2407, 0.7013, 0.0611], ["Y", "4e", 0.3606, 0.1814, 0.0567], ["Pt", "4e", 0.2919, 0.0881, 0.7566], ["C", "2a", 0, 0, 0]], "relaxed_in": "r²SCAN", "starting_structure": "a calculated one from the Alexandria database"}, "ground_state": {"method": "r²SCAN", "program": "dft", "energy_above_hull_meV_per_atom": 13, "magnetic_order": "none"}, "notes_on_the_results": {"notes": ["The plasma frequency is 1.83 eV along b, 1.60 at 2° from a and 1.53 at 2° from the normal to the ab plane, with a root mean square of 1.66. On their own k-mesh, these sums have 0.92 states per eV and atom at the Fermi level.", "The resistivity times λ is 26.1 × 10⁻¹⁶ Ω m² along b, 35.7 at 3° from [10−1] and 38.3 at 23° from the normal to the bc plane, with a harmonic mean of 32.5."]}, "run_times": {"this_property": ["r²SCAN single point with band energies, 21 runs (18 atoms, 96 k-points): from 21 s (bands at 55 k-points) to 77 s (bands at 899 k-points) on 16 vCPUs (AMD EPYC), summing to 20 min.", "BoltzTraP2, band interpolation and Boltzmann transport, 5 runs (18 atoms): from 2 s (10 bands, 55 irreducible k-points) to 33 s (11 bands, 2,655 irreducible k-points) on 4 vCPUs (AMD EPYC), summing to 44 s.", "BoltzTraP2, band interpolation and Boltzmann transport (18 atoms, 10 bands, 7,196 irreducible k-points): 2.1 min on 32 vCPUs (AMD EPYC).", "Together these used 6.5 vCPU-hours."]}}